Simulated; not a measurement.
{"formula": "Y5Bi4S", "space_group": "I4/m", "property": "electric field gradients and quadrupole couplings", "method": {"name": "r²SCAN+rVV10", "program": "dft", "known_error": "In our tests on 74 crystals, 83 quadrupole couplings of various elements lay typically 10% from the measured ones, and within 25% four times in five, though small ones can be far off."}, "notes": ["The gradients are for atoms at rest. Vzz is the tensor's principal value of largest size. A coupling is the size of eQVzz/h, for the isotope's tabulated quadrupole moment Q (Stone, IAEA, INDC(NDS)-0833, 2021, and for Bi arXiv:2503.19488). A site's number counts its element's sites in the structure's order. The gradients are calculated with harder PAW data than usual, which can change the gradients at elements other than Bi by about a tenth.", "Spin–orbit coupling is left out, which can move the gradients at and beside Bi. In our tests it moved some heavy elements' by next to nothing, and Bi's in Bi₂Se₃ by over half."], "caution": "Some of these results are doubtful; see the notes after them.", "structure": {"cell": {"a": 9.703, "c": 6.187}, "sites": [["Y", "2a", 0, 0, 0], ["Y", "8h", 0.2165, 0.4017, 0], ["Bi", "8h", 0.0937, 0.6975, 0], ["S", "2b", 0, 0, 0.5]], "relaxed_in": "r²SCAN+rVV10", "starting_structure": "a calculated one from the Alexandria database"}, "values": {"sites": {"Y1": {"Vzz_1e21_V_per_m2": 8.56, "asymmetry": 0.0}, "Y2": {"Vzz_1e21_V_per_m2": 2.69, "asymmetry": 0.04}, "Bi": {"Vzz_1e21_V_per_m2": -1.74, "asymmetry": 0.2, "Vzz_axis": "at right angles to c", "isotope": "209Bi", "quadrupole_coupling_size_MHz": 17.7, "highest_NQR_line_MHz": 2.94}, "S": {"Vzz_1e21_V_per_m2": 1.13, "asymmetry": 0.0, "isotope": "33S", "quadrupole_coupling_size_MHz": 1.9, "highest_NQR_line_MHz": 0.949}}}, "ground_state": {"method": "r²SCAN+rVV10", "program": "dft", "energy_above_hull_meV_per_atom": 54, "magnetic_order": "none"}, "notes_on_the_results": {"notes": ["By Löwdin's projections, Bi's p orbital along the axis of Vzz holds 1.32 electrons, and the two across it 1.32 each on average. These counts move charge from anions to cations, so they compare only between sites with like neighbours, and to about 0.03 electron. In our tests an imbalance of under 0.2 electron followed the gradient poorly.", "At Y1, Y2 and S, a coarser mesh of k-points may change the gradient by up to a quarter, or by 0.04 × 10²¹ V/m² where it is small.", "The remaining notes are on the crystal's structure and ground state.", "The crystal's relaxation began in space group I4 with 10 atoms in the primitive cell, and ended within 0.03 Å of the higher symmetry of space group I4/m."]}, "run_times": {"this_property": ["r²SCAN+rVV10 single point with electric field gradients, 2 runs (10 atoms, 800 eV cutoff): 65 s (768 k-points) and 84 s (1,296 k-points) on 16 vCPUs (AMD EPYC).", "r²SCAN+rVV10 single point (10 atoms, 320 k-points): 22 s on 16 vCPUs (AMD EPYC).", "Together these used 46 vCPU-minutes."]}}